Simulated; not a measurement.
{"formula": "Ba2GeTe2Se2", "space_group": "P2_1/m", "property": "point defect", "of": {"defect": "Ge vacancy"}, "method": {"name": "HSE06 supercell at one k-point, with the atoms held where r²SCAN+rVV10 left them after a search in PBEsol, and corrected for its size", "program": "VASP 6.6.1, with our DFT code for the band gap and the permittivities, and pydefect 0.10.1 for the correction"}, "notes": ["Charges from +2 to −4 were calculated, in a supercell of 56 atoms whose images lie 12.3 Å apart. There, at one mean-value k-point, away from Γ, VASP relaxed 51 defect structures with PBEsol, and then, with r²SCAN+rVV10, the best at each charge that the defect held. A relaxation stops, often at its first step in the second functional, once it is predicted to gain under 4 meV more in the first or 8 meV in the second, and that gain is counted. One that runs out of steps may have up to 50 meV left. The size correction (after Kumagai and Oba) uses a static permittivity of 11.3 to 14.1 by axis.", "At a charge of −2 or above, the vacancy's holes can bond the anions around it in many ways. So further starting structures brought those anions together, or moved one towards the empty site. The most promising new structures, if any, were also relaxed in r²SCAN+rVV10, and count where it finds them clearly lower. A still lower one isn't ruled out.", "The remaining notes are on the crystal's structure and ground state.", "Without spin–orbit coupling, a narrow gap in r²SCAN+rVV10 of a compound of Sb, Te, Hg or Tl can be too wide as well as too narrow.", "With spin–orbit coupling a gap in r²SCAN+rVV10 is usually too narrow, so it needn't be nearer the real one than the gap without."], "caution": "Some of these results are doubtful; see the notes after them.", "structure": {"cell": {"a": 7.429, "b": 7.211, "c": 9.296, "beta": 108.36}, "sites": [["Ba", "2e", 0.219, 0.25, 0.0546], ["Ba", "2e", 0.2292, 0.25, 0.5568], ["Ge", "2e", 0.7856, 0.25, 0.1989], ["Te", "2e", 0.6062, 0.25, 0.3955], ["Te", "2e", 0.6144, 0.25, 0.9112], ["Se", "4f", 0.0039, 0.0041, 0.7458]], "relaxed_in": "r²SCAN+rVV10", "starting_structure": "a calculated one from the Materials Project"}, "values": {"host_band_gap_eV": 1.55, "stable_charges": [2, 1, 0, -2], "transition_levels": [{"charges": "+2/+1", "above_valence_band_eV": 0.55, "below_conduction_band_eV": 1.0}, {"charges": "+1/0", "above_valence_band_eV": 0.62, "below_conduction_band_eV": 0.93}, {"charges": "0/-2", "above_valence_band_eV": 1.18, "below_conduction_band_eV": 0.38}]}, "ground_state": {"method": "r²SCAN+rVV10", "program": "our DFT code", "energy_above_hull_meV_per_atom": 0, "magnetic_order": "none"}, "notes_on_the_results": {"notes": ["VASP then ran HSE06 on seven of the defect's structures and on the perfect cell, with the atoms held. Those are the states that were stable in r²SCAN or might become so, and the hybrid hasn't tested any other charge. The valence-band top is the perfect cell's highest level, moved by r²SCAN's step from its k-point to the true top, and the gap of 1.6 eV is HSE06's by our DFT code. These values leave out spin–orbit coupling, which narrows the ground state's gap by 0.11 eV.", "As the Fermi level rises through the gap, the defect's charge goes from +2 to +1, then 0, then −2. (+2/+1) lies 0.55 eV above the valence-band top and 1.00 eV below the conduction-band bottom. (+1/0) lies 0.62 eV above the valence-band top and 0.93 eV below the conduction-band bottom. (0/−2) lies 1.18 eV above the valence-band top and 0.38 eV below the conduction-band bottom. It takes more than one electron at once (negative U), and there the charge −1 lies 0.47 eV higher.", "Counting from the valence-band top, the study from r²SCAN+rVV10's energies, in the same gap, has (+2/+1) at 0.40 eV; (+1/0) at 0.57 eV; (0/−2) at 1.02 eV.", "At a charge of −2, its 2 nearest Se (at first 2.36 Å away) move about 0.5 Å inwards, and its 2 nearest Te (at first 2.58 Å away) move about 0.35 Å outwards, and two Se have formed a bond of 2.43 Å. At a charge of 0, one Te atom nearby moves 1.5 Å towards the site, and then has 2 Se at 2.55 Å. At a charge of +1, with one unpaired electron and 90% of the atoms' spin on two Te, one Te atom nearby moves 1.9 Å towards the site, and then has 2 Se at 2.55 Å and 1 Te at 3.21 Å. At a charge of +2, one Te atom nearby moves 2.2 Å, into the empty site, and then has 2 Se at 2.53 Å and 1 Te at 2.74 Å.", "At a charge of +2 it has in effect become Te on Ge's site beside a vacancy of Te. No barrier to that change was calculated, so a plain vacancy may persist, with other levels. Only the nearest neighbours are listed, so longer bonds may be left out.", "The charge +1 is stable by only 0.03 eV, which is within this method's error, so it may not be stable at all."], "on_the_method": {"known_error": "This sort of defect wasn't checked systematically, but donors' levels deeper than 0.1 eV were 0.3 eV from measured ones on average, and anion vacancies' 0.5 eV."}}, "run_times": {"this_property": ["Our DFT code, r²SCAN single point (14 atoms, 24 k-points): 16 s on 4 vCPUs (AMD EPYC).", "Our DFT code, r²SCAN single point (14 atoms, 90 k-points): 15 s on 16 vCPUs (AMD EPYC).", "Our DFT code, r²SCAN single point with band energies (14 atoms, 24 k-points, bands at 75 k-points): 16 s on 16 vCPUs (AMD EPYC).", "Our DFT code, r²SCAN single point with band energies (14 atoms, 24 k-points, bands at 22 k-points): 26 s on 4 vCPUs (AMD EPYC).", "Our DFT code, HSE06 single point with band energies (14 atoms, 36 k-points, bands at 3 k-points): 3.2 min on 32 vCPUs (AMD EPYC).", "Our DFT code, r²SCAN single point with band energies (14 atoms, 40 k-points, bands at 4 k-points): 19 s on 4 vCPUs (AMD EPYC).", "Our DFT code, r²SCAN DFPT Γ-point phonons, permittivity and Born charges with their ground state (14 atoms, 60 k-points, further k-points of its own for the field's response): 3.7 min on 16 vCPUs (AMD EPYC).", "pydefect, finite-size charge corrections, 59 runs: 2 to 4 s each on 4 vCPUs, summing to 2.4 min.", "Its runs, timed or not, include those on the perfect crystal, and the semilocal search for the defect's structures."]}}